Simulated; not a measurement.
{"formula": "V5RhPd4", "space_group": "P4/mmm", "property": "magnetocrystalline anisotropy and orbital moments", "method": {"name": "r²SCAN with spin–orbit coupling, in the projected form, by second variation, summed by tetrahedra", "program": "dft", "known_error": "On 20 ferromagnetic metals in our tests, given their measured structures and orders, it had the measured easy direction for 16 and the anisotropy constant within a factor of two for 10, but another order can reverse its sign. r²SCAN has no unique form for spins that can tilt. On 60 random magnets with small cells, in the DFT code but with smearing, older PAW data and coarser k-meshes, the spin–orbit part in its multicollinear form, which we trust less, differed from the projected form's by a median of 21%, and had the other sign for 6. In the projected form, second variation came within 10% of self-consistent runs for 56 of the 58 of those that had both."}, "notes": ["In the calculated order, spins are opposed in all of the V1–V1 pairs at 2.71 Å and in all of the V2–V2 pairs at 2.71 Å. An element's sites are numbered as they come in the structure. The real crystal's pattern can be another.", "The anisotropy is for 0 K, and includes the dipolar energy. We haven't tested the orbital moments against measurements.", "The remaining notes are on the crystal's structure and ground state.", "r²SCAN can give a metal moments that are too large, or that the real one lacks, and can choose the wrong order."], "caution": "Some of these results are doubtful; see the notes after them.", "values": {"anisotropy_constant_MJ_per_m3": 0.088, "anisotropy_energy_meV_per_magnetic_atom": 0.016, "easy_axis": "c", "direction_is_clear_of_the_k_point_error": true, "orbital_moments_μB": {"spins along c": {"V1": -0.018, "V2": -0.015, "V3": -0.01}, "spins along a": {"V1": -0.01, "V2": -0.009, "V3": -0.008}}}, "structure": {"cell": {"a": 2.711, "c": 19.167}, "sites": [["V", "1a", 0, 0, 0], ["V", "2g", 0, 0, 0.2022], ["V", "2g", 0, 0, 0.4055], ["Rh", "1d", 0.5, 0.5, 0.5], ["Pd", "2h", 0.5, 0.5, 0.1012], ["Pd", "2h", 0.5, 0.5, 0.3032]], "relaxed_in": "r²SCAN", "starting_structure": "a calculated one from the Alexandria database"}, "ground_state": {"method": "r²SCAN", "program": "dft", "energy_above_hull_meV_per_atom": 73, "magnetic_order": "antiferromagnetic"}, "notes_on_the_results": {"notes": ["Spin–orbit coupling is added to the collinear state by second variation. In r²SCAN the spin moments within atomic spheres are V1 ±1.40, V2 ±1.37, V3 ±1.03 μB.", "The easy axis is c. Spins at right angles to it, along a, cost 0.0155 meV per magnetic atom more, so K = 0.088 MJ/m³, to within about 0.036 from the k-points and how they are summed.", "In meV per magnetic atom, the energy along a less that along c is made of +0.0002 from spin–orbit coupling in second variation with smearing, +0.0038 from removing the smearing and +0.0115 from the dipolar fields between the atoms (without a sample's shape). Half the change in each element's spin–orbit energy is V +0.0145, Rh +0.0106, Pd −0.0279. That splits what two elements cause together equally between them, and would add up to the first part if second order were exact. The shares leave out what removing the smearing adds, so they are at best a rough guide to which element causes the anisotropy.", "Orbital moments are means over a site's atoms, projected on orthogonalised (Löwdin) atomic orbitals, in second variation, and positive where parallel to the atom's spin.", "The elements' parts nearly cancel, so second variation may be far off a self-consistent result.", "The dipolar part is summed over the spin density of the run without spin–orbit coupling. It leaves out each atom's field on itself, taking an atom to be all the points that lie nearest to it. With touching spheres as the atoms, it would be +0.0119 meV per magnetic atom, in place of +0.0115.", "In its projected form, r²SCAN sees the spin density only along the direction that is being tested, so a tilt of the spins away from that direction has no exchange field.", "By the DFT code's own check, second variation's spin–orbit part may be off even in sign, through terms of higher order in the coupling or too coarse a k-mesh.", "The finest k-mesh has 1,296 points. The directions' energies are summed on it by tetrahedra, which have no smearing but converge more slowly with the k-mesh. The density, the spin and orbital moments and the elements' shares have a Gaussian smearing of 0.1 eV. The PAW data and the cutoff, of 495 eV, are the defaults of the DFT code."]}, "run_times": {"this_property": ["r²SCAN single point (20 atoms, 162 k-points, spin-polarised): 57 s on 8 vCPUs (Intel Xeon).", "NumPy and SciPy, dipolar sum over the spin density: 16 s on 8 vCPUs (Intel Xeon).", "r²SCAN single point with force-theorem magnetic anisotropy, continued from the converged state, 2 runs (20 atoms, 162 k-points, spin-polarised): 3.0 min and 11 min (1,296-point k-mesh for the non-self-consistent bands) on 8 vCPUs (Intel Xeon).", "Together these used 2.0 vCPU-hours."]}}